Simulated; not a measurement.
{"formula": "Ca3Ga5", "space_group": "Cmcm", "property": "relaxed structure and formation energy", "method": {"name": "r²SCAN", "program": "dft", "known_error": "On alloys and other crystals with few anions or none in our tests, it missed measured formation enthalpies by 0.05 eV per atom and volumes by 1.5% on average. Its competing phases and elements may have used one too. Put on one zero, their energies agreed within 0.13 meV per atom in nine of ten, but about one magnetic run in fifty ended in another state."}, "notes": ["A learned potential took the relaxation's first steps, and DFT finished it. No distortion of lower symmetry was looked for, except any that an order of spins or orbitals brings, so the crystal may be unstable against one.", "The hull is built from a list of measured and predicted phases of these elements, in the same method. Most of those were relaxed by a learned potential and then loosely by DFT, which in a few left the potential's cell as it was.", "The states at the Fermi level are averaged over about 0.1 eV.", "A label such as Ca1 counts that element's sites, in the structure's order.", "The formation energy is relative to fcc Ca and α-Ga.", "Our list of phases has no other structure of this formula, so none was compared."], "structure": {"cell": {"a": 4.424, "b": 10.715, "c": 14.946}, "sites": [["Ca", "4c", 0, 0.1294, 0.25], ["Ca", "8f", 0, 0.4107, 0.1094], ["Ga", "4c", 0, 0.8353, 0.25], ["Ga", "8f", 0, 0.116, 0.0335], ["Ga", "8f", 0, 0.2922, 0.5996]], "relaxed_in": "r²SCAN", "before_relaxation": {"source": "a calculated one from the Materials Project", "space_group": "Cmcm", "cell": {"a": 4.442, "b": 10.691, "c": 14.963}, "sites": [["Ca", "4c", 0, 0.1288, 0.25], ["Ca", "8f", 0, 0.4095, 0.1096], ["Ga", "4c", 0, 0.8349, 0.25], ["Ga", "8f", 0, 0.1162, 0.0334], ["Ga", "8f", 0, 0.2927, 0.5998]]}}, "values": {"formation_energy_eV_per_atom": -0.588, "energy_above_hull_meV_per_atom": 0, "cohesive_energy_eV_per_atom": 3.14, "band_gap_eV": 0.0, "states_at_fermi_level_per_eV_per_atom": 0.24, "unenhanced_sommerfeld_coefficient_mJ_per_K2_per_mol_of_atoms": 0.56, "density_g_per_cm3": 4.4, "volume_Å3_per_atom": 22.14, "magnetic_order": "none", "dimensions_of_bonding": 3, "is_polar": false, "nearest_neighbours_Å": {"Ga–Ga": 2.62, "Ca–Ga": 3.09}, "neighbours": {"Ca1": "9 Ga at 3.12 to 3.26 Å and 6 Ca (2 at 3.67 and 4 at 3.85 Å)", "Ca2": "11 Ga at 3.09 to 3.37 Å and 4 Ca (1 at 3.67, 1 at 3.79 and 2 at 3.85 Å)", "Ga1": "2 Ga at 2.63 Å (117° apart) and 7 Ca (2 at 3.12, 1 at 3.15 and 4 at 3.16 Å)", "Ga2": "4 Ga (2 at 2.62, 1 at 2.68 and 1 at 2.74 Å) and 6 Ca at 3.09 to 3.36 Å", "Ga3": "4 Ga (2 at 2.62, 1 at 2.63 and 1 at 2.74 Å) and 6 Ca at 3.10 to 3.37 Å"}, "lowest_mixture_of_other_formulas": [{"formula": "CaGa2", "space_group": "P6_3/mmc", "share_of_atoms": 0.75, "formation_energy_eV_per_atom": -0.601, "structure_is_from": "the Materials Project"}, {"formula": "CaGa", "space_group": "Cmcm", "share_of_atoms": 0.25, "formation_energy_eV_per_atom": -0.534, "structure_is_from": "the Materials Project"}], "energy_above_that_mixture_meV_per_atom": -3}, "notes_on_the_results": {"notes": ["The relaxed crystal is itself among the listed phases, one from the Materials Project, and the Materials Project or the COD lists a sample in its space group.", "No moments survive from a start with parallel spins.", "Its electrons could fill whole bands, but these overlap the next by at least 1.80 eV."]}, "run_times": {"relaxation_and_ground_state": ["r²SCAN single point, 2 runs (16 atoms): 17 s (96 k-points, light settings) and 28 s (30 k-points, spin-polarised) on 4 vCPUs (AMD EPYC).", "r²SCAN single point, 2 runs (16 atoms): 12 s (96 k-points, spin-polarised, light settings) and 13 s (288 k-points) on 16 vCPUs (AMD EPYC).", "r²SCAN relaxation (16 atoms, 120 k-points, 5 steps): 14 s on 16 vCPUs (AMD EPYC).", "r²SCAN single point with band energies (16 atoms, 180 k-points, bands at 150 k-points): 27 s on 16 vCPUs (AMD EPYC).", "Together these used 21 vCPU-minutes."]}}